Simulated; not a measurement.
{"property": "hyperfine couplings of a paramagnetic defect, as ESR and ENDOR would see them", "host": "monoclinic ZrO₂", "formula": "ZrO2", "defect": "Sc on a site of Zr next to Ta on a site of Zr", "symbol": "Sc_Zr–Ta_Zr", "charge": 1, "spin_S": "1/2", "method": "Every coupling is calculated by DFT, and not measured, in the plane-wave PAW program VASP 6.6.1 (a patched build), with the tensors as in Szász, Hornos, Marsman and Gali (Phys. Rev. B 88, 075202). Each is under its method's name: the screened hybrid HSE06; DD-PBE0, an unscreened hybrid with a share of 1/ε∞ = 0.206 of exact exchange (with ε∞ from r²SCAN in our DFT code); the meta-GGA r²SCAN; or the GGA PBEsol. With less exact exchange a trapped carrier tends to spread further. The cell has 144 sites, on r²SCAN's lattice from our DFT code, with the Γ point alone, a cutoff of 400 eV and the PAW files O, Sc_sv, Ta_sv_GW and Zr_sv_GW. The starting structure and the spin came from an earlier search over sites, shapes and spins, in r²SCAN and HSE06 in our DFT code. HSE06 relaxed it at that spin, aiming at forces under 0.05 eV/Å. Each method was then made self-consistent at that one structure and spin, from HSE06's orbitals. The contact term includes VASP's perturbative term for the core's polarisation at O and Sc, which VASP finds with a GGA's potential in every method. It leaves out the frozen core's polarisation at Ta and Zr. No quadrupole coupling is given for Ta, as the field gradient there depends too much on the PAW file or on spin–orbit coupling. The calculation is scalar-relativistic, with no spin–orbit coupling, and so has no g shift and no orbital term. It has no vibrations either. Nuclear spins, moments and abundances are from EasySpin's table, after Stone (IAEA INDC(NDS)-0658 and 0650).", "lab_check": "For nuclei other than transition-metal guests' own, the method passed its check against 73 measured couplings of 45 centres: HSE06's median error in a coupling's size was 7%, with 65 within 30%. DD-PBE0's was 7%, r²SCAN's 10% and PBEsol's 19%. HSE06's median error in 16 measured quadrupole couplings' sizes was 8%, and 58 of 71 centres had the point group of their source's model. Signs weren't checked, and many of the measured values were read from abstracts or from others' tables. Another 8 measured centres have no finished calculation.", "known_error": "In tests in HSE06 on a few centres, the largest coupling of the atom with the most spin changed by up to 7% in a cell twice as large (5 centres, in SiC, AlN, Si₃N₄ and HfO₂), by up to 3% with a higher cutoff and finer grids (9 centres), and by under 1% when relaxed further (10). In the first two of those tests, weaker couplings changed by up to 11% and 6%. All of those were at the Γ point. For five more centres in smaller cells of InGaZnO₄, In₂O₃ and ZnO, three of them at a mean-value point, the higher cutoff and finer grids changed none by over 4%. In narrower gaps the spin reaches further, and the errors are larger: for Se⁺ in Si, in PBEsol, 512 sites on a mesh changed the nearest Si's coupling by about 20%, and a weaker one by over a factor of two. Each PAW file was tested on a few small radicals or free ions, against all-electron X2C in PySCF in the same functional, with the coupling's operator by our own code. Each isotope below has VASP's error in a for the worst test with s-like spin, and for the worst with pure p or d spin, whose a comes from polarisation alone, where there was such a test. Those errors are percentages of the all-electron HSE06 value, and a positive one lies on the side away from zero. With p or d spin, much of r²SCAN's and PBEsol's difference from HSE06 in a is this error in the core's treatment, so b and the atoms' spins compare the functionals more fairly. The field gradients weren't tested in that way. Quadrupole couplings of B, Zn, Ga, Ge and In may be somewhat off. Searching 61 defects again, with three times the random moves, found a lower state at 7 of their 183 stable charges (4%).", "definitions": "Couplings are for H = S·A·I, with the state's whole spin S, and include the sign of the isotope's magnetic moment. The isotropic part a is the contact term. The axial part b is half of the dipolar principal value of largest size, so an axial tensor has a + 2b along its axis and a − b across it. At g = 2, 28.0 MHz splits a line by 1 mT. Vzz is the electric field gradient's principal value of largest size, and η is |Vxx − Vyy|/|Vzz|. In the methods other than HSE06, b and Vzz are from the principal values whose axes lie nearest to HSE06's. An atom's spin is the net spin, in electrons, of all the space that is nearer to it than to any other atom, so a vacancy's is shared among its neighbours. The parts by angular momentum are those within its PAW sphere, which misses much of a diffuse orbital and can take in some of a neighbour's. Places are in Å from the defect's middle. They and the axes are in the Cartesian frame of the primitive cell below. A small v is a vacancy.", "notes": ["No a is given in r²SCAN for Ta. In the other methods it may be well off too, through the PAW file. ", "A small a of Zr is rough, and wasn't used in finding the point group. The couplings were calculated with VASP's fine grid doubled. "], "structure_in_HSE06": {"in_words": "One Sc lies on a 7-fold site of Zr, with 7 O at 2.06 to 2.27 Å. One Ta lies on a 7-fold site of Zr, with 7 O at 1.94 to 2.22 Å. Those two atoms are 3.52 Å apart.", "atoms_as_element_x_y_z_spin": ["Sc -0.85 -0.26 -1.52 -0.01", "Ta 0.85 0.26 1.52 0.00", "O 2.03 1.65 0.85 0.00", "O 2.47 -0.84 1.81 0.00", "O 0.26 -1.20 0.22 0.00", "O -2.14 -1.66 -0.75 0.04", "O -0.66 1.32 2.46 0.00", "O 1.58 0.89 3.36 0.00", "O 0.65 -1.36 -2.50 0.00", "O -0.22 1.24 -0.04 0.00", "O -2.60 0.94 -1.80 0.84", "O -1.73 -0.89 -3.42 0.00", "O -0.22 -1.26 2.75 0.00", "O 0.15 1.37 -2.72 0.01"]}, "spin_on_all_atoms_by_element": {"HSE06": {"O": 1.04, "Sc": -0.01, "Ta": 0.0, "Zr": -0.03}, "DD-PBE0": {"O": 1.04, "Sc": -0.01, "Ta": 0.0, "Zr": -0.03}, "r²SCAN": {"O": 1.05, "Sc": -0.01, "Ta": 0.0, "Zr": -0.04}, "PBEsol": {"O": 1.05, "Sc": -0.01, "Ta": 0.0, "Zr": -0.04}}, "isotopes": {"⁴⁵Sc": {"I": "7/2", "γ/2π_MHz/T": 10.359, "Q_barn": -0.22, "natural_abundance_percent": 100.0, "tests_on_radicals": {"with pure d spin": {"all_electron_a_in_HSE06_MHz": -230, "VASP's_error_percent": {"HSE06": 3, "r²SCAN": -24, "PBEsol": 4}}, "with s-like spin": {"all_electron_a_in_HSE06_MHz": 1569, "VASP's_error_percent": {"HSE06": -4, "r²SCAN": 1, "PBEsol": -4}}, "VASP's_error_in_b_in_HSE06_percent": 13}}, "¹⁸¹Ta": {"I": "7/2", "γ/2π_MHz/T": 5.163, "Q_barn": 3.17, "natural_abundance_percent": 99.988, "tests_on_radicals": {"with pure d spin": {"all_electron_a_in_HSE06_MHz": -978, "VASP's_error_percent": {"HSE06": 28, "r²SCAN": 41, "PBEsol": 19}}}}, "¹⁷O": {"I": "5/2", "γ/2π_MHz/T": -5.774, "Q_barn": -0.0256, "natural_abundance_percent": 0.038, "tests_on_radicals": {"with s-like spin": {"all_electron_a_in_HSE06_MHz": -275, "VASP's_error_percent": {"HSE06": 3, "r²SCAN": 15, "PBEsol": 6}}, "with pure p spin": {"all_electron_a_in_HSE06_MHz": -58.8, "VASP's_error_percent": {"HSE06": 5, "r²SCAN": 69, "PBEsol": 19}}, "VASP's_error_in_b_in_HSE06_percent": 2}}, "⁹¹Zr": {"I": "5/2", "γ/2π_MHz/T": -3.975, "Q_barn": -0.176, "natural_abundance_percent": 11.22, "tests_on_radicals": {"with pure d spin": {"all_electron_a_in_HSE06_MHz": 241, "VASP's_error_percent": {"HSE06": 16, "r²SCAN": 58}}, "with s-like spin": {"all_electron_a_in_HSE06_MHz": -255, "VASP's_error_percent": {"HSE06": -12, "r²SCAN": -9, "PBEsol": -10}}, "VASP's_error_in_b_in_HSE06_percent": 0}}}, "about_the_shells": "No symmetry was imposed on the runs. The approximate point group has those of the crystal's operations that keep the nearby atoms within 0.07 Å (0.2 Å in a flexible network, if its bonds match), and the main spins and their couplings within 15%, in HSE06 or on a mesh if one was run. Spins and tensors are averaged over it, since the supercell and its k-point often have less symmetry than the defect. Where they split like nuclei by more than that, the group found is too low. A shell is the nuclei of one element that lie about as far from the defect's middle and whose principal values match within about 5% of the largest, by symmetry or by chance. Its values are their mean, and its place, neighbours and axis are those of one of them. Only the defect's own atoms, those with the most spin and the most strongly coupled are given, and none that lies nearly as close to the defect's image in the next cell. The values are for one frozen structure, whose spin can be gathered on fewer atoms than ESR finds. A real centre that hops or tunnels between like distortions shows their average, and one on another of the host's sites may differ.", "approximate_point_group": "C1", "shells": [{"nucleus": "⁴⁵Sc", "count": 1, "role": "the defect's own", "place_Å": "-0.85 -0.26 -1.52", "from_the_nearest_atom_with_the_most_spin_Å": 2.14, "neighbours": "7 O at 2.06 to 2.27 Å", "spin_on_each_atom": {"HSE06": -0.011, "DD-PBE0": -0.011, "r²SCAN": -0.013, "PBEsol": -0.011}, "spin_in_its_sphere_in_HSE06": {"s": -0.001, "p": -0.002, "d": -0.012}, "isotropic_a_MHz": {"HSE06": -13.7, "DD-PBE0": -13.1, "r²SCAN": -15.7, "PBEsol": -9.15}, "core's_part_of_a_in_HSE06_MHz": 1.63, "axial_b_MHz": {"HSE06": 0.39, "DD-PBE0": 0.4, "r²SCAN": 0.37, "PBEsol": 0.26}, "principal_values_in_HSE06_MHz": [-14.3, -13.8, -12.9], "axis_of_b_in_HSE06": "0.77 -0.24 0.59", "quadrupole_coupling_eQVzz/h_MHz": {"HSE06": -5.52, "DD-PBE0": -5.63, "r²SCAN": -6.06, "PBEsol": -6.66}, "η_in_HSE06": 0.34}, {"nucleus": "¹⁸¹Ta", "count": 1, "role": "the defect's own", "place_Å": "0.85 0.26 1.52", "from_the_nearest_atom_with_the_most_spin_Å": 4.83, "neighbours": "7 O at 1.94 to 2.22 Å", "spin_on_each_atom": {"HSE06": 0.0, "DD-PBE0": 0.0, "r²SCAN": 0.0, "PBEsol": -0.001}, "isotropic_a_MHz": {"HSE06": -0.81, "DD-PBE0": -0.83, "PBEsol": -1.41}, "axial_b_MHz": {"HSE06": 0.05, "DD-PBE0": 0.04, "r²SCAN": 0.04, "PBEsol": 0.07}, "principal_values_in_HSE06_MHz": [-0.89, -0.83, -0.71]}, {"nucleus": "¹⁷O", "count": 1, "role": "the one with the most spin in HSE06", "place_Å": "-2.60 0.94 -1.80", "neighbours": "1 Sc at 2.14 Å and 2 Zr at 2.20 to 2.26 Å", "spin_on_each_atom": {"HSE06": 0.843, "DD-PBE0": 0.814, "r²SCAN": 0.719, "PBEsol": 0.521}, "spin_in_its_sphere_in_HSE06": {"s": 0.012, "p": 0.667}, "isotropic_a_MHz": {"HSE06": -43.6, "DD-PBE0": -39.9, "r²SCAN": -82.8, "PBEsol": -17.7}, "core's_part_of_a_in_HSE06_MHz": 105, "axial_b_MHz": {"HSE06": -123, "DD-PBE0": -120, "r²SCAN": -107, "PBEsol": -75.2}, "principal_values_in_HSE06_MHz": [-290, 80.2, 79.3], "axis_of_b_in_HSE06": "0.50 0.68 -0.53", "quadrupole_coupling_eQVzz/h_MHz": {"HSE06": -14.8, "DD-PBE0": -14.3, "r²SCAN": -12.5, "PBEsol": -8.35}, "η_in_HSE06": 0.11}, {"nucleus": "¹⁷O", "count": 1, "place_Å": "-2.27 1.74 -4.37", "from_the_nearest_atom_with_the_most_spin_Å": 2.71, "neighbours": "3 Zr at 2.05 to 2.20 Å", "spin_on_each_atom": {"HSE06": 0.053, "DD-PBE0": 0.059, "r²SCAN": 0.071, "PBEsol": 0.08}, "spin_in_its_sphere_in_HSE06": {"s": 0.002, "p": 0.048}, "isotropic_a_MHz": {"HSE06": -10.5, "DD-PBE0": -9.99, "r²SCAN": -13.5, "PBEsol": -6.57}, "core's_part_of_a_in_HSE06_MHz": 7.84, "axial_b_MHz": {"HSE06": -9.34, "DD-PBE0": -10.2, "r²SCAN": -12.0, "PBEsol": -12.5}, "principal_values_in_HSE06_MHz": [-29.1, -1.35, -0.92], "axis_of_b_in_HSE06": "-0.16 0.07 0.99", "quadrupole_coupling_eQVzz/h_MHz": {"HSE06": -1.49, "DD-PBE0": -1.56, "r²SCAN": -1.66, "PBEsol": -1.57}, "η_in_HSE06": 0.74}, {"nucleus": "¹⁷O", "count": 1, "place_Å": "-2.14 -1.66 -0.75", "from_the_nearest_atom_with_the_most_spin_Å": 2.84, "neighbours": "1 Sc at 2.06 Å and 2 Zr at 2.07 to 2.12 Å", "spin_on_each_atom": {"HSE06": 0.039, "DD-PBE0": 0.045, "r²SCAN": 0.062, "PBEsol": 0.077}, "spin_in_its_sphere_in_HSE06": {"s": 0.001, "p": 0.035}, "isotropic_a_MHz": {"HSE06": -6.77, "DD-PBE0": -6.58, "r²SCAN": -10.2, "PBEsol": -4.46}, "core's_part_of_a_in_HSE06_MHz": 5.71, "axial_b_MHz": {"HSE06": -6.84, "DD-PBE0": -7.75, "r²SCAN": -10.2, "PBEsol": -11.8}, "principal_values_in_HSE06_MHz": [-20.5, 0.24, -0.09], "axis_of_b_in_HSE06": "-0.42 0.91 -0.03", "quadrupole_coupling_eQVzz/h_MHz": {"HSE06": 0.87, "DD-PBE0": 0.9, "r²SCAN": 0.98, "PBEsol": 1.03}, "η_in_HSE06": 0.89}, {"nucleus": "¹⁷O", "count": 1, "place_Å": "-2.16 3.47 -0.82", "from_the_nearest_atom_with_the_most_spin_Å": 2.75, "neighbours": "3 Zr at 2.06 to 2.16 Å", "spin_on_each_atom": {"HSE06": 0.034, "DD-PBE0": 0.039, "r²SCAN": 0.05, "PBEsol": 0.06}, "spin_in_its_sphere_in_HSE06": {"s": 0.001, "p": 0.031}, "isotropic_a_MHz": {"HSE06": -5.73, "DD-PBE0": -5.61, "r²SCAN": -8.47, "PBEsol": -4.41}, "core's_part_of_a_in_HSE06_MHz": 5.08, "axial_b_MHz": {"HSE06": -6.13, "DD-PBE0": -6.81, "r²SCAN": -8.45, "PBEsol": -9.44}, "principal_values_in_HSE06_MHz": [-18.0, 0.5, 0.31], "axis_of_b_in_HSE06": "-0.21 0.81 0.55", "quadrupole_coupling_eQVzz/h_MHz": {"HSE06": 0.66, "DD-PBE0": 0.7, "r²SCAN": 0.81, "PBEsol": 0.86}, "η_in_HSE06": 0.5}, {"nucleus": "¹⁷O", "count": 1, "place_Å": "-3.11 1.71 0.77", "from_the_nearest_atom_with_the_most_spin_Å": 2.73, "neighbours": "3 Zr at 2.06 to 2.16 Å", "spin_on_each_atom": {"HSE06": 0.028, "DD-PBE0": 0.032, "r²SCAN": 0.046, "PBEsol": 0.059}, "spin_in_its_sphere_in_HSE06": {"s": 0.001, "p": 0.026}, "isotropic_a_MHz": {"HSE06": -3.6, "DD-PBE0": -3.57, "r²SCAN": -6.5, "PBEsol": -2.94}, "core's_part_of_a_in_HSE06_MHz": 4.2, "axial_b_MHz": {"HSE06": -5.11, "DD-PBE0": -5.81, "r²SCAN": -7.83, "PBEsol": -9.35}, "principal_values_in_HSE06_MHz": [-13.8, 1.68, 1.33], "axis_of_b_in_HSE06": "-0.29 0.63 0.72", "quadrupole_coupling_eQVzz/h_MHz": {"HSE06": 0.56, "DD-PBE0": 0.61, "r²SCAN": 0.79, "PBEsol": 0.89}, "η_in_HSE06": 0.92}, {"nucleus": "⁹¹Zr", "count": 1, "place_Å": "-3.96 2.50 -1.04", "from_the_nearest_atom_with_the_most_spin_Å": 2.2, "neighbours": "7 O at 2.06 to 2.23 Å", "spin_on_each_atom": {"HSE06": -0.012, "DD-PBE0": -0.012, "r²SCAN": -0.014, "PBEsol": -0.011}, "spin_in_its_sphere_in_HSE06": {"s": -0.003, "p": -0.001, "d": -0.009}, "isotropic_a_MHz": {"HSE06": 10.1, "DD-PBE0": 9.78, "r²SCAN": 9.09, "PBEsol": 6.85}, "axial_b_MHz": {"HSE06": 0.64, "DD-PBE0": 0.58, "r²SCAN": 0.5, "PBEsol": 0.3}, "principal_values_in_HSE06_MHz": [11.4, 9.74, 9.16], "axis_of_b_in_HSE06": "-0.63 0.67 0.38", "quadrupole_coupling_eQVzz/h_MHz": {"HSE06": -26.8, "DD-PBE0": -26.2, "r²SCAN": -24.1, "PBEsol": -21.5}, "η_in_HSE06": 0.2}], "agreement_between_methods": {"about": "Each is against HSE06. The overlap is 1 − Σ|s − s′|/Σ(|s| + |s′|) over all atoms, and is 1 where their spins are the same. The counts and the mean are over the shells above that have a principal value of 5 MHz or more in HSE06, and the mean is of the changes' sizes, in the principal value whose axis lies nearest to that of HSE06's largest. DD-PBE0 has nearly HSE06's share of exact exchange in this host, so their agreement is little test.", "DD-PBE0": {"overlap_of_the_atoms'_spins": 0.97, "shells_with_the_same_sign_of_a": "7 of 7", "same_strongest_shell": true, "mean_change_in_the_largest_principal_value_percent": 6}, "r²SCAN": {"overlap_of_the_atoms'_spins": 0.87, "shells_with_the_same_sign_of_a": "7 of 7", "same_strongest_shell": true, "mean_change_in_the_largest_principal_value_percent": 30}, "PBEsol": {"overlap_of_the_atoms'_spins": 0.69, "shells_with_the_same_sign_of_a": "7 of 7", "same_strongest_shell": true, "mean_change_in_the_largest_principal_value_percent": 34}}, "host_crystal": {"space_group": "P2_1/c", "primitive_cell_Å": ["5.1534 0.0000 -0.0098", "0.0000 5.2249 0.0000", "-0.8617 0.0000 5.2606"], "supercell_matrix": [[-1, -2, -1], [1, -2, 1], [-2, 1, 1]], "nearest_image_Å": 12.5}, "run_times": ["a rough start in PBEsol or PBEsol+U, an HSE06 relaxation, and the couplings in HSE06 and then in the three other methods, in VASP (144 atoms): 8,249 s on 16 vCPUs (AMD EPYC)."]}